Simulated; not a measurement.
{"material": "amorphous Al₃₅Ti₃₅La₃₀ oxide", "family": "amorphous high-κ oxides", "design": {"base": "La", "second": "Al", "second_percent": 35, "third": "Ti", "third_percent": 35, "fourth": null, "fourth_percent": 0, "nitrogen": 0}, "nominal_atomic_percent": {"Al": 13.08, "La": 11.21, "O": 62.62, "Ti": 13.08}, "method": "The learned potential PET-MAD-S 1.6 cooled 6 melts of about 99 atoms (starting temperature 3600 to 4000 K) at 79 to 87 K/ps, with its pressure corrected to DFT's, to 45% of their starting temperature, and then to 300 K in a few ps. r²SCAN+rVV10 then relaxed each glass's atoms and volume at 0 K. Springs kept the hot anions from pairing. So fast a quench leaves more disorder than a real glass has, and the composition may really crystallise or unmix. VASP then calculated the cells in r²SCAN+rVV10 at one k-point, without spin. A cell counts as relaxed if no force is over 0.15 eV/Å. A learned potential proposes how the ions follow a strain or a field, and directions in which it slides are pinned. That can leave one cell's modulus a fifth too high. The moduli are Voigt's averages, an upper bound. Neighbours are counted within 1.32 times the cation's usual distance to its three nearest anions, and their means are over the cations. The mean bond length averages each kind of bond's median. The formation energy is from the elements' crystals and molecules, whose runs had their own cutoff and k-meshes, with no correction. The electrons' responses are plain r²SCAN's. The spectrum is of independent electrons on a finer mesh, with the empty bands raised by HSE06's shift. Tauc's line is fitted where α is 30,000 to 200,000 per cm, and no gap is given where it ends well below the cells' lowest transitions. The index is at 633 nm, from ε∞ in a finite field, with that spectrum's dispersion.", "check_against_measurements": {"summary": "Against measurements on dense films and bulk glasses of oxides and oxynitrides, this method's mean error, and its root-mean-square error in a change, were: density 1% low and 5% (45 cases); Young's modulus 18% low and 21% (29 cases); index 1% high and 3% (34 cases); dielectric constant κ 3% low and 37% (76 cases); Tauc gap 13% low and 23% (31 cases, and 1 with no value). Over amorphous materials of all sorts, they were 1% high and 2% for 50 bond lengths, and 1% high and 13% for 53 coordination numbers. No formation energy or thermal conductivity was compared.", "properties": {"density": {"bar": "met", "least_change_taken_as_resolved": "12%"}, "Young's modulus": {"bar": "missed, with an error in a change of 21% (23% among films), against a bar of 11% and 64% for predicting no change", "least_change_taken_as_resolved": "26%"}, "refractive index": {"bar": "missed, with an error in a change of 4.1% among films, against a bar of 3.5% and 19% for predicting no change", "least_change_taken_as_resolved": "7%"}, "dielectric constant κ": {"bar": "missed, with an error in a change of 37% (45% among films), against a bar of 15% and 90% for predicting no change", "least_change_taken_as_resolved": "57%"}, "Tauc gap": {"bar": "missed, with an error in a change of 23%, against a bar of 9% and 39% for predicting no change", "least_change_taken_as_resolved": "26%"}, "mean bond length": {"bar": "missed, with an error in a change of 2.7% among films, against a bar of 2% and 22% for predicting no change", "least_change_taken_as_resolved": "4%"}, "mean coordination number": {"bar": "missed, with an error in a change of 13% (15% among films), against a bar of 10% and 69% for predicting no change", "least_change_taken_as_resolved": "17%"}}}, "known_limit": "In the comparison with measurements, five of nine films with much La or Zr had a calculated κ of 1.6 to 1.8 times the measured one, though two of LaLuO₃ had a third too little. So a rise in κ that comes from adding either may not be real.", "density_g_per_cm3": {"mean": 4.542, "standard_error": 0.033, "cells": 6}, "youngs_modulus_gpa": {"mean": 100.899, "standard_error": 3.501, "cells": 6}, "refractive_index": {"mean": 2.012, "standard_error": 0.006, "cells": 4}, "static_dielectric_constant": {"mean": 18.17, "standard_error": 0.734, "cells": 4}, "tauc_gap_ev": {"mean": 4.535, "standard_error": 0.088, "cells": 4}, "mean_coordination": {"mean": 5.626, "standard_error": 0.072, "cells": 6}, "mean_bond_length_angstrom": {"mean": 2.121, "standard_error": 0.009, "cells": 6}, "formation_energy_ev_per_atom": {"mean": -3.452, "standard_error": 0.006, "cells": 6}, "reuss_lower_bound_on_youngs_modulus_gpa": 92.571, "neighbours": {"Al": {"O": {"number": 4.41, "median_distance_angstrom": 1.788}}, "La": {"O": {"number": 7.652, "median_distance_angstrom": 2.527}}, "O": {"Al": {"number": 0.925, "median_distance_angstrom": 1.788}, "La": {"number": 1.358, "median_distance_angstrom": 2.527}, "Ti": {"number": 1.075, "median_distance_angstrom": 1.896}}, "Ti": {"O": {"number": 5.128, "median_distance_angstrom": 1.896}}}, "spectrum": {"note": "Near and below the gap it includes the defect states that so fast a quench leaves.", "photon_energy_ev": [3.5, 4.0, 4.5, 5.0, 5.5, 6.0, 6.5, 7.0, 7.5], "epsilon_2": [0.0, 0.0, 0.029, 0.364, 1.428, 2.652, 3.177, 3.56, 3.89]}, "notes_on_the_results": {"remarks": ["HSE06's highest filled and lowest empty levels at Γ, which may be a defect's, lie 4.38, 4.19, 4.27, 4.78 eV apart in the cells. It puts the six levels on each side of the gap 1.24 eV further apart, on average, than r²SCAN does.", "Tauc's line is fitted to the cells' mean r²SCAN spectrum of independent electrons, raised by that much, where α is 30,000 to 200,000 cm⁻¹. α first reaches 10,000 cm⁻¹ at 4.70 eV and 100,000 cm⁻¹ at 5.30 eV.", "The cells' own indices are 2.024, 2.022, 2.000, 2.001, and those cells' mean density is 4.508 g/cm³."]}, "run_times": ["melt and quench on the learned potential PET-MAD-S 1.6 (with VASP's single points, to correct its pressure), 6 runs (99 atoms): 6,549 to 7,319 s each on 4 vCPUs (AMD EPYC).", "r²SCAN+rVV10 relaxation in VASP, 6 runs (99 atoms): 606 to 2,196 s each on 16 vCPUs (AMD EPYC, Intel Xeon).", "r²SCAN response to a field in VASP, 4 runs (99 atoms): 2,703 to 3,509 s each on 16 vCPUs (AMD EPYC, Intel Xeon).", "r²SCAN+rVV10 force constants in VASP, 4 runs (99 atoms): 586 to 1,634 s each on 16 vCPUs (AMD EPYC, Intel Xeon).", "r²SCAN+rVV10 elastic constants in VASP, 6 runs (99 atoms): 1,277 to 1,969 s each on 16 vCPUs (AMD EPYC, Intel Xeon).", "HSE06 levels in VASP, 4 runs (99 atoms): 256 to 488 s each on 16 vCPUs (AMD EPYC, Intel Xeon).", "r²SCAN optical spectrum in VASP, 4 runs (99 atoms): 947 to 1,177 s each on 16 vCPUs (AMD EPYC, Intel Xeon).", "r²SCAN response to a field in VASP (again, by damped steps, as the Born charges had missed their sum rule) (99 atoms): 2,221 s on 16 vCPUs (Intel Xeon)."]}